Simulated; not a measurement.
{"formula": "Mn(BH4)2", "space_group": "I4_1/acd", "property": "effective masses", "method": {"name": "r²SCAN without spin–orbit coupling or phonons, as the bare bands' conductivity masses, averaged over each edge's carriers at 300 K", "program": "The DFT code and BoltzTraP2 26.3.1"}, "notes": ["A carrier's mass is the harmonic mean over directions.", "The distance to the next band is the least at one k-point, among the states within 0.1 eV of the edge.", "The moments are held in their order, which a real crystal may have lost at 300 K. Another order, even of nearly the same energy, can halve or double a heavy mass.", "Coordinates of k are in the reciprocal axes of the conventional cell.", "The remaining notes are on the crystal's structure and ground state.", "The measured crystal that matches it was made under high pressure, and may be only metastable at normal pressure.", "r²SCAN can choose the wrong magnetic order, or give one to a crystal that really has none."], "caution": "Some of these results are doubtful; see the notes after them.", "structure": {"origin_choice": 2, "cell": {"a": 7.534, "c": 12.436}, "sites": [["Mn", "8b", 0, 0.25, 0.125], ["B", "16e", 0.0352, 0, 0.25], ["H", "32g", 0.0611, 0.0038, 0.8294], ["H", "32g", 0.1197, 0.1184, 0.9954]], "relaxed_in": "r²SCAN", "starting_structure": "a measured one from the Crystallography Open Database"}, "values": {"electron_mass_mₑ": 8.1, "electron_masses_by_direction_mₑ": {"in the ab plane": 13, "along c": 4.7}, "electron_density_of_states_mass_mₑ": 12, "effective_density_of_conduction_states_at_300_K_per_cm3": 1.1e+21, "conduction_bottom_at": "near k = (0.25, 0.25, 0)", "distance_to_the_next_conduction_band_of_its_spin_eV": 0.0, "hole_mass_mₑ": 4.7, "hole_masses_by_direction_mₑ": {"in the ab plane": 4.2, "along c": 6.2}, "hole_density_of_states_mass_mₑ": 6.3, "effective_density_of_valence_states_at_300_K_per_cm3": 3.9e+20, "valence_top_at": "Γ", "distance_to_the_next_valence_band_of_its_spin_eV": 0.0}, "ground_state": {"method": "r²SCAN", "program": "dft", "energy_above_hull_meV_per_atom": 2, "magnetic_order": "antiferromagnetic"}, "notes_on_the_results": {"notes": ["Two bands of one spin meet at the valence top, to within 5 meV.", "HSE06 puts the conduction bottom near k = (0.11, 0.11, 0), so the electrons' masses may differ from these.", "The remaining notes are on the crystal's structure and ground state.", "Its volume ends 6% smaller than in the measured structure from which it began, which is beyond the usual error.", "Without a U, the gap in r²SCAN of a compound with moments on an open d shell can be several times too narrow."], "on_the_method": {"known_error": "We have no test on magnets or on bands as narrow as its electrons' and holes', whose masses depend strongly on the functional, and whose real carriers often hop as small polarons."}}, "run_times": {"this_property": ["r²SCAN single point with band energies, 6 runs (44 atoms, 5×5×5 k-mesh, spin-polarised): from 13 s (bands at 1 k-point) to 84 s (bands at 320 k-points) on 16 vCPUs (AMD EPYC), summing to 3.8 min.", "BoltzTraP2, band interpolation and Boltzmann transport (44 atoms, 20 bands, 165 irreducible k-points): 8 s on 4 vCPUs (Intel Xeon).", "Together these used 61 vCPU-minutes."]}}